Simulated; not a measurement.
{"material": "Al0.75Sc0.25N with Zn on 8.33% of the cation sites and Hf on 8.33% of the cation sites, stress-free", "series": ["Wurtzites with 4 Zn on cation sites and 4 Hf on cation sites, in a cell of 48 formula units, stress-free: the host changes", "Al0.75Sc0.25N with 4 X on cation sites and 4 Hf on cation sites, in a cell of 48 formula units, stress-free: the element X changes", "Al0.75Sc0.25N with 4 Zn on cation sites and 4 X on cation sites, in a cell of 48 formula units, stress-free: the element X changes", "Al0.75Sc0.25N with n Zn on cation sites and n Hf on cation sites, in a cell of 48 formula units, stress-free: the number n changes"], "method": "Plane-wave PAW DFT in our DFT code, with static nuclei, in a neutral periodic cell of 48 formula units, Al28Sc12Hf4Zn4N48. Structures were searched with the learned potential PET-MAD, which also proposed the steps, and relaxed on r²SCAN+rVV10's forces at the k-point (¼, ¼, ¼). Values in r²SCAN, PBEsol and LDA are each relaxed again in that functional, on its own lattice, and HSE06's are single points on the r²SCAN+rVV10 structures. Energies, gaps and charges are taken on four k-points that include Γ, after a search for lower electronic states, which also tries spin in the main method, and in the others if the gap is narrow. A gap is between the last filled and the first empty level there, a defect's included. The smooth cutoff is centred at 570 eV, or 510 eV in HSE06. The cell's size and c/a are free, and it keeps its hexagonal or cubic shape. The cations are in one fixed quasi-random arrangement. Coordinations are Hoppe's effective ones, with their weighted bond lengths. The layered structure is the wurtzite's own cell, relaxed with each column's mean buckling held at zero, so it needn't be a minimum. Rock salt and zinc blende have a quasi-random arrangement of their own. Two cells' levels are lined up by the mean electrostatic potential at their N atoms. There is no vibrational, surface or interface energy.", "known_errors": ["The checks against measurements give mean differences, for r²SCAN+rVV10 unless another method is named. Our marks were set beforehand. A value's is in brackets, and changes between compositions or stresses have to be within 50% of their size, with 80% going the right way.", "The lattice constant a, against AlScN and GaScN films: 0.8% off on 13 values (mark 1%); the changes are 31% off; 9 of 9 go the right way. This met our marks.", "The ratio c/a, against AlScN, AlBN, GaScN and ZnMgO films: 0.9% off on 20 values (mark 1.5%); the changes are 33% off; 12 of 12 go the right way. This met our marks.", "The HSE06 gap, against AlScN, AlBN, AlYN and ZnMgO films: 12% off on 13 values (mark 10%); the changes are 39% off; 7 of 8 go the right way. This missed our marks.", "The dopant's share past which rock salt is lower than wurtzite, against where it first appears in films: 33% off on 4 values (mark 25%). This missed our marks. It's 49% against 35 to 40% in AlScN, 37% against 58% in ZnMgO, and 19% against 30% in AlCrN.", "Other dopants weren't checked, nor the effects of vacancies or strain.", "VASP's r²SCAN+rVV10 differs by 1% on 7 energies (of 339 meV per formula unit on average).", "In undoped crystals, on 33 energies (of 350 meV per formula unit on average), the differences from the RPA are 3% for r²SCAN+rVV10, 5% for r²SCAN, 9% for PBEsol, 6% for LDA and 4% for HSE06.", "A doped cell's stress-free phases are searched twice, the second time harder. So a lower form may remain.", "Another quasi-random arrangement of the dopants changed 36 energies between phases by 5% on average, and 27 meV per formula unit at most."], "energy_over_the_wurtzite_phase_meV_per_formula_unit": {"layered hexagonal (held flat)": {"r²SCAN+rVV10": 76.1, "r²SCAN": 86.5, "PBEsol": 44.9, "LDA": 37.8, "HSE06": 74.0, "methods_agree_on_the_sign": "yes"}, "rock salt": {"r²SCAN+rVV10": 100.8, "r²SCAN": 148.4, "PBEsol": 34.2, "LDA": 13.6, "HSE06": 114.1, "methods_agree_on_the_sign": "yes"}, "zinc blende": {"r²SCAN+rVV10": 103.1, "r²SCAN": 102.0, "PBEsol": 95.0, "LDA": 98.1, "HSE06": 109.6, "methods_agree_on_the_sign": "yes"}}, "lowest_of_these": {"r²SCAN+rVV10": "wurtzite", "r²SCAN": "wurtzite", "PBEsol": "wurtzite", "LDA": "wurtzite", "HSE06": "wurtzite"}, "changes": {"from": "AlN with Sc on 25% of the cation sites, stress-free", "the layered hexagonal (held flat) phase's energy over the wurtzite phase's, in meV per formula unit": {"r²SCAN+rVV10": -35.5, "r²SCAN": -35.8, "PBEsol": -29.9, "LDA": -28.6, "HSE06": -35.7, "methods_agree_on_the_sign": "yes"}, "the rock salt phase's energy over the wurtzite phase's, in meV per formula unit": {"r²SCAN+rVV10": -56.9, "r²SCAN": -54.0, "PBEsol": -40.3, "LDA": -39.8, "HSE06": -46.2, "methods_agree_on_the_sign": "yes"}, "the zinc blende phase's energy over the wurtzite phase's, in meV per formula unit": {"r²SCAN+rVV10": 3.3, "r²SCAN": 3.1, "PBEsol": 1.6, "LDA": 1.6, "HSE06": 5.9, "methods_agree_on_the_sign": "too close to tell"}, "the wurtzite phase's gap, in eV": {"r²SCAN+rVV10": -1.43, "r²SCAN": -1.44, "PBEsol": -1.27, "LDA": -1.28, "HSE06": -1.46, "methods_agree_on_the_sign": "yes"}, "the wurtzite phase's last filled and first empty levels, in eV": {"HSE06": [0.86, -0.6]}}, "phases": {"wurtzite": {"search": "PET-MAD relaxed 51 starts, of which 51 kept this phase, and r²SCAN+rVV10 refined 2.", "r²SCAN+rVV10": {"a_A": 3.283, "c_A": 5.015, "c_over_a": 1.528, "mean_u": 0.3953, "least_and_most_buckling_of_a_column_A": [0.33, 0.64], "volume_per_cation_site_A3": 23.41, "by_element": {"Al": {"coordination": 3.9, "bond_A": 1.903, "bader_charge_e": 2.49}, "Hf": {"coordination": 4.0, "bond_A": 2.039, "bader_charge_e": 2.32}, "Sc": {"coordination": 4.0, "bond_A": 2.083, "bader_charge_e": 1.89}, "Zn": {"coordination": 3.9, "bond_A": 2.05, "bader_charge_e": 1.09}, "N": {"coordination": 3.8, "bond_A": 1.954, "bader_charge_e": -2.21}}}, "r²SCAN": {"a_A": 3.286, "c_A": 5.034}, "PBEsol": {"a_A": 3.289, "c_A": 4.995}, "LDA": {"a_A": 3.265, "c_A": 4.939}, "gap_eV": {"r²SCAN+rVV10": 2.5, "r²SCAN": 2.53, "PBEsol": 2.16, "LDA": 2.12, "HSE06": 3.35}}, "layered hexagonal (held flat)": {"r²SCAN+rVV10": {"a_A": 3.444, "c_A": 4.341, "c_over_a": 1.261, "mean_u": 0.5, "least_and_most_buckling_of_a_column_A": [0.0, 0.0], "volume_per_cation_site_A3": 22.3, "by_element": {"Al": {"coordination": 4.4, "bond_A": 1.969, "bader_charge_e": 2.51}, "Hf": {"coordination": 4.7, "bond_A": 2.082, "bader_charge_e": 2.36}, "Sc": {"coordination": 4.8, "bond_A": 2.116, "bader_charge_e": 1.89}, "Zn": {"coordination": 4.5, "bond_A": 2.109, "bader_charge_e": 1.12}, "N": {"coordination": 4.4, "bond_A": 2.019, "bader_charge_e": -2.22}}}, "r²SCAN": {"a_A": 3.449, "c_A": 4.349}, "PBEsol": {"a_A": 3.448, "c_A": 4.33}, "LDA": {"a_A": 3.421, "c_A": 4.29}, "gap_eV": {"r²SCAN+rVV10": 1.68, "r²SCAN": 1.72, "PBEsol": 1.28, "LDA": 1.17, "HSE06": 2.58}, "last_filled_and_first_empty_levels'_shifts_from_the_wurtzite_phase_eV": {"HSE06": [0.64, -0.13]}}, "rock salt": {"search": "PET-MAD relaxed 51 starts, of which 51 kept this phase, and r²SCAN+rVV10 refined 2.", "r²SCAN+rVV10": {"a_A": 4.244, "volume_per_cation_site_A3": 19.11, "by_element": {"Al": {"coordination": 5.8, "bond_A": 2.069, "bader_charge_e": 2.52}, "Sc": {"coordination": 5.8, "bond_A": 2.171, "bader_charge_e": 1.9}, "Zn": {"coordination": 5.7, "bond_A": 2.189, "bader_charge_e": 1.14}, "Hf": {"coordination": 5.9, "bond_A": 2.154, "bader_charge_e": 2.4}, "N": {"coordination": 5.7, "bond_A": 2.106, "bader_charge_e": -2.24}}}, "r²SCAN": {"a_A": 4.251}, "PBEsol": {"a_A": 4.243}, "LDA": {"a_A": 4.207}, "gap_eV": {"r²SCAN+rVV10": 0.93, "r²SCAN": 0.97, "PBEsol": 0.56, "LDA": 0.45, "HSE06": 1.8}, "last_filled_and_first_empty_levels'_shifts_from_the_wurtzite_phase_eV": {"HSE06": [1.0, -0.55]}}, "zinc blende": {"search": "PET-MAD relaxed 51 starts, of which 51 kept this phase, and r²SCAN+rVV10 refined 2.", "r²SCAN+rVV10": {"a_A": 4.554, "volume_per_cation_site_A3": 23.61, "by_element": {"Al": {"coordination": 4.0, "bond_A": 1.911, "bader_charge_e": 2.48}, "Sc": {"coordination": 3.9, "bond_A": 2.069, "bader_charge_e": 1.87}, "Zn": {"coordination": 3.9, "bond_A": 2.043, "bader_charge_e": 1.05}, "Hf": {"coordination": 3.9, "bond_A": 2.039, "bader_charge_e": 2.28}, "N": {"coordination": 3.8, "bond_A": 1.958, "bader_charge_e": -2.19}}}, "r²SCAN": {"a_A": 4.561}, "PBEsol": {"a_A": 4.554}, "LDA": {"a_A": 4.516}, "gap_eV": {"r²SCAN+rVV10": 2.34, "r²SCAN": 2.38, "PBEsol": 1.92, "LDA": 1.9, "HSE06": 3.04}, "last_filled_and_first_empty_levels'_shifts_from_the_wurtzite_phase_eV": {"HSE06": [0.01, -0.3]}}}, "r²SCAN+rVV10_structure_of_the_wurtzite_phase": {"cell_A": [[9.849, 0.0, 0.0], [0.0, 11.373, 0.0], [0.0, 0.0, 10.031]], "fractional_positions": {"Al": "0.0005 0.0010 0.0029; 0.1621 0.2478 0.0133; 0.9921 0.1581 0.2477; 0.1626 0.4166 0.2467; 0.9894 0.9946 0.5008; 0.9943 0.1571 0.7564; 0.9981 0.5016 0.0087; 0.1566 0.9214 0.2586; 0.9947 0.5077 0.4961; 0.1555 0.7550 0.5049; 0.9954 0.6746 0.7493; 0.1593 0.9206 0.7483; 0.3387 0.1687 0.2569; 0.5035 0.4077 0.2596; 0.5140 0.2472 0.5009; 0.3373 0.4987 0.0169; 0.5009 0.7510 0.0037; 0.5096 0.9209 0.2550; 0.5039 0.7541 0.4995; 0.5010 0.9191 0.7516; 0.8390 0.2439 0.0046; 0.6685 0.1601 0.2566; 0.8285 0.2425 0.4989; 0.6737 0.1575 0.7501; 0.8374 0.7520 0.0016; 0.8350 0.9198 0.2518; 0.6703 0.4970 0.4941; 0.8408 0.9196 0.7529", "Hf": "0.1560 0.2479 0.4832; 0.1637 0.4176 0.7563; 0.8366 0.4084 0.7475; 0.6733 0.6749 0.7422", "Sc": "0.1544 0.7524 0.9938; 0.3275 0.9980 0.0084; 0.5047 0.2529 0.0012; 0.3377 0.9904 0.4831; 0.3323 0.1600 0.7423; 0.5008 0.4132 0.7434; 0.3301 0.6781 0.2432; 0.3338 0.5056 0.4778; 0.3317 0.6753 0.7448; 0.6727 0.9951 0.9866; 0.8351 0.4114 0.2460; 0.6715 0.6720 0.2509", "Zn": "0.0002 0.6744 0.2558; 0.6739 0.9975 0.5053; 0.6635 0.5039 0.0055; 0.8377 0.7547 0.4942", "N": "0.0012 0.0025 0.1914; 0.1634 0.2463 0.2101; 0.9839 0.1571 0.4376; 0.1487 0.4206 0.4400; 0.9988 0.0029 0.6918; 0.1459 0.2472 0.6898; 0.0024 0.1669 0.9472; 0.1681 0.4160 0.9616; 0.0106 0.4984 0.1918; 0.1648 0.7702 0.1931; 0.0091 0.6627 0.4557; 0.1478 0.9144 0.4468; 0.0002 0.5112 0.6910; 0.1519 0.7592 0.7018; 0.9828 0.6539 0.9367; 0.1543 0.9269 0.9351; 0.3321 0.0042 0.2246; 0.5021 0.2456 0.2092; 0.3437 0.1775 0.4515; 0.5131 0.4088 0.4528; 0.3317 0.9861 0.6973; 0.5159 0.2374 0.6928; 0.3201 0.1741 0.9500; 0.4885 0.4241 0.9461; 0.3349 0.4858 0.2127; 0.5018 0.7666 0.1892; 0.3299 0.6868 0.4599; 0.5119 0.9064 0.4395; 0.3266 0.4996 0.6865; 0.5042 0.7641 0.6893; 0.3403 0.6592 0.9616; 0.4926 0.9059 0.9387; 0.6674 0.0025 0.1968; 0.8326 0.2335 0.1918; 0.6697 0.1729 0.4431; 0.8373 0.4124 0.4632; 0.6703 0.9954 0.7199; 0.8365 0.2336 0.6898; 0.6829 0.1740 0.9365; 0.8482 0.4064 0.9516; 0.6553 0.4929 0.2068; 0.8379 0.7645 0.1862; 0.6558 0.6584 0.4618; 0.8395 0.9207 0.4366; 0.6736 0.4994 0.6875; 0.8442 0.7618 0.7020; 0.6675 0.6797 0.9484; 0.8535 0.9113 0.9412"}}, "run_times": ["one phase's search with PET-MAD, and its r²SCAN+rVV10 relaxations in our DFT code, 6 runs (96 atoms): 152 to 241 s each on 8 vCPUs (AMD EPYC 9755, Intel Xeon).", "one route's r²SCAN+rVV10 relaxations and elastic bands in our DFT code, with starts and steps from PET-MAD (96 atoms): 706 s on 8 vCPUs (AMD EPYC 9755).", "r²SCAN+rVV10 single points in our DFT code, with a search for lower electronic states and Bader charges (96 atoms): 962 s on 8 vCPUs (AMD EPYC 9755).", "the phases, bands and saddle relaxed again in r²SCAN, in our DFT code, with steps from PET-MAD (96 atoms): 544 s on 8 vCPUs (AMD EPYC 9755).", "r²SCAN single points in our DFT code, with a search for lower electronic states (96 atoms): 459 s on 8 vCPUs (AMD EPYC 9755).", "the phases, bands and saddle relaxed again in PBEsol, in our DFT code, with steps from PET-MAD (96 atoms): 589 s on 8 vCPUs (AMD EPYC 9755).", "PBEsol single points in our DFT code, with a search for lower electronic states (96 atoms): 217 s on 8 vCPUs (AMD EPYC 9755).", "the phases, bands and saddle relaxed again in LDA, in our DFT code, with steps from PET-MAD (96 atoms): 599 s on 8 vCPUs (AMD EPYC 9755).", "LDA single points in our DFT code, with a search for lower electronic states (96 atoms): 200 s on 8 vCPUs (AMD EPYC 9755).", "HSE06 single points in our DFT code, with a search for lower electronic states (96 atoms): 60 s on one H100."]}